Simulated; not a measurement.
{"material": "amorphous B₀.₈Sn₀.₂O₁.₆ on 4H-SiC", "family": "amorphous insulators on GaN and silicon carbide", "design": {"channel": "4H-SiC", "host": "B", "guest": "Sn", "share": 0.2, "nitrogen": 0}, "what": "one periodic stack of amorphous B₀.₈Sn₀.₂O₁.₆ and 4H-SiC(0001), with two interfaces", "formula": "Sn9B36C120H24O84Si120", "method": "Quenched from the melt with the learned potential PET-MAD, and partly relaxed in r²SCAN with the channel's inner planes held. The barriers use this stack's line-up, HSE06 edges for the channel, and dielectric-dependent PBE0 edges for the vibrating glass. The channel is two mirrored halves, whose backs are capped with hydrogen and face each other across a gap.", "check_against_measurements": {"summary": "Barriers for holes were compared with 18 photoemission values from three groups, mostly of simple oxides on GaN. A change of insulator within one group's values was 0.63 eV off, against 1.03 eV for predicting no change, but among the metal oxides alone it was hardly better than predicting no change. Barriers for electrons failed the same check (1.6 eV off, no better than no change), and oxynitrides, the interface's own dipole and the other properties are unchecked.", "properties": {"barrier for holes": {"bar": "missed, with an error in a change of 0.63 eV, where 0.5 was allowed and predicting no change gives 1.03", "least_change_taken_as_resolved": "0.65 eV"}}, "failed": {"barrier for electrons": "an error in a change of 1.63 eV, against a bar of 0.50 and 1.60 for predicting no change"}}, "known_limit": "Against 12 measured cases on GaN and SiC, ten of this method's conduction edges were within about 0.8 eV, as often high as low. MgO's was about 3 eV too low, and that of an oxide of Al and Ti 1.5 eV too high. So a change in the barrier for electrons between insulators was no better than predicting none.", "caveats": ["By our own rule, a cell is partly crystallised if its cations' strongest Bragg peak is over half a perfect crystal's. Glassy ones have 0.15 to 0.4 of it, and some lie between.", "The hybrid's gaps of these glasses can miss those of real films by about 2 eV either way. Silica's is 9.9 eV against a measured 8.9 (Afanas'ev and Stesmans, 2000), and MgO's barriers on GaN are 2.3 eV for holes and 0.1 for electrons, against a measured 1.2 and 2.8 (Supardan and colleagues, 2019)."], "quench_ps": 13.8, "partly_crystallised": false, "strongest_bragg_peak_of_the_cations": 0.163, "barriers_ev": {"electrons": null, "holes": null}, "r2scan_gap_at_one_k_point_ev": 0.044, "largest_force_left_ev_angstrom": 0.247, "structure_from_learned_potential": {"lattice_angstrom": [[9.228, 5.328, 0.0], [-9.228, 5.328, 0.0], [0.0, 0.0, 46.778]], "sites_fractional": [["Si", 0.0004, 0.5042, 0.5867], ["Si", 0.1664, 0.8337, 0.5897], ["Si", 0.0054, 0.0052, 0.5868], ["Si", 0.164, 0.3362, 0.5858], ["Si", 0.3348, 0.6653, 0.5855], ["Si", 0.3258, 0.1661, 0.5876], ["Si", 0.4971, 0.5051, 0.5863], ["Si", 0.6644, 0.8378, 0.5862], ["Si", 0.4999, 0.9977, 0.5855], ["Si", 0.6676, 0.3323, 0.586], ["Si", 0.8342, 0.6687, 0.5876], ["Si", 0.8313, 0.1729, 0.5859], ["C", 0.1681, 0.6679, 0.5731], ["C", 0.334, 0.0026, 0.5738], ["C", 0.1661, 0.17, 0.5715], ["C", 0.3317, 0.4996, 0.5711], ["C", 0.4987, 0.833, 0.5711], ["C", 0.4989, 0.3351, 0.5746], ["C", 0.6675, 0.6707, 0.5734], ["C", 0.835, 0.0045, 0.5738], ["C", 0.6642, 0.1663, 0.5713], ["C", 0.8323, 0.5018, 0.5727], ["C", 0.9993, 0.8349, 0.5733], ["C", 0.9977, 0.3364, 0.5722], ["Si", 0.1668, 0.6671, 0.5329], ["Si", 0.3329, 0.0002, 0.5332], ["Si", 0.1666, 0.167, 0.5321], ["Si", 0.3328, 0.4997, 0.5318], ["Si", 0.4994, 0.833, 0.5318], ["Si", 0.4993, 0.3332, 0.5332], ["Si", 0.6671, 0.6677, 0.5328], ["Si", 0.834, 0.0009, 0.5329], ["Si", 0.6661, 0.1665, 0.5318], ["Si", 0.8334, 0.5007, 0.5325], ["Si", 0.0, 0.8334, 0.5331], ["Si", 0.9996, 0.334, 0.5323], ["C", 0.1667, 0.5, 0.5187], ["C", 0.3333, 0.8333, 0.5187], ["C", 0.1667, 1.0, 0.5187], ["C", 0.3333, 0.3333, 0.5187], ["C", 0.5, 0.6667, 0.5187], ["C", 0.5, 0.1667, 0.5187], ["C", 0.6667, 0.5, 0.5187], ["C", 0.8333, 0.8333, 0.5187], ["C", 0.6667, 1.0, 0.5187], ["C", 0.8333, 0.3333, 0.5187], ["C", 0.0, 0.6667, 0.5187], ["C", 0.0, 0.1667, 0.5187], ["Si", 0.1667, 0.5, 0.4782], ["Si", 0.3333, 0.8333, 0.4782], ["Si", 0.1667, 1.0, 0.4782], ["Si", 0.3333, 0.3333, 0.4782], ["Si", 0.5, 0.6667, 0.4782], ["Si", 0.5, 0.1667, 0.4782], ["Si", 0.6667, 0.5, 0.4782], ["Si", 0.8333, 0.8333, 0.4782], ["Si", 0.6667, 1.0, 0.4782], ["Si", 0.8333, 0.3333, 0.4782], ["Si", 0.0, 0.6667, 0.4782], ["Si", 0.0, 0.1667, 0.4782], ["C", 0.1667, 0.6667, 0.4647], ["C", 0.3333, 0.0, 0.4647], ["C", 0.1667, 0.1667, 0.4647], ["C", 0.3333, 0.5, 0.4647], ["C", 0.5, 0.8333, 0.4647], ["C", 0.5, 0.3333, 0.4647], ["C", 0.6667, 0.6667, 0.4647], ["C", 0.8333, 0.0, 0.4647], ["C", 0.6667, 0.1667, 0.4647], ["C", 0.8333, 0.5, 0.4647], ["C", 0.0, 0.8333, 0.4647], ["C", 0.0, 0.3333, 0.4647], ["Si", 0.1667, 0.6667, 0.4243], ["Si", 0.3333, 0.0, 0.4243], ["Si", 0.1667, 0.1667, 0.4243], ["Si", 0.3333, 0.5, 0.4243], ["Si", 0.5, 0.8333, 0.4243], ["Si", 0.5, 0.3333, 0.4243], ["Si", 0.6667, 0.6667, 0.4243], ["Si", 0.8333, 0.0, 0.4243], ["Si", 0.6667, 0.1667, 0.4243], ["Si", 0.8333, 0.5, 0.4243], ["Si", 0.0, 0.8333, 0.4243], ["Si", 0.0, 0.3333, 0.4243], ["C", 1.0, 0.5, 0.411], ["C", 0.1667, 0.8333, 0.411], ["C", 0.0, 0.0, 0.411], ["C", 0.1667, 0.3333, 0.411], ["C", 0.3333, 0.6667, 0.411], ["C", 0.3333, 0.1667, 0.411], ["C", 0.5, 0.5, 0.411], ["C", 0.6667, 0.8333, 0.411], ["C", 0.5, 1.0, 0.411], ["C", 0.6667, 0.3333, 0.411], ["C", 0.8333, 0.6667, 0.411], ["C", 0.8333, 0.1667, 0.411], ["Si", 1.0, 0.5, 0.3705], ["Si", 0.1667, 0.8333, 0.3705], ["Si", 0.0, 0.0, 0.3705], ["Si", 0.1667, 0.3333, 0.3705], ["Si", 0.3333, 0.6667, 0.3705], ["Si", 0.3333, 0.1667, 0.3705], ["Si", 0.5, 0.5, 0.3705], ["Si", 0.6667, 0.8333, 0.3705], ["Si", 0.5, 1.0, 0.3705], ["Si", 0.6667, 0.3333, 0.3705], ["Si", 0.8333, 0.6667, 0.3705], ["Si", 0.8333, 0.1667, 0.3705], ["C", 0.1667, 0.6667, 0.3571], ["C", 0.3333, 0.0, 0.3571], ["C", 0.1667, 0.1667, 0.3571], ["C", 0.3333, 0.5, 0.3571], ["C", 0.5, 0.8333, 0.3571], ["C", 0.5, 0.3333, 0.3571], ["C", 0.6667, 0.6667, 0.3571], ["C", 0.8333, 0.0, 0.3571], ["C", 0.6667, 0.1667, 0.3571], ["C", 0.8333, 0.5, 0.3571], ["C", 0.0, 0.8333, 0.3571], ["C", 0.0, 0.3333, 0.3571], ["H", 0.1667, 0.6667, 0.3342], ["H", 0.3333, 0.0, 0.3342], ["H", 0.1667, 0.1667, 0.3342], ["H", 0.3333, 0.5, 0.3342], ["H", 0.5, 0.8333, 0.3342], ["H", 0.5, 0.3333, 0.3342], ["H", 0.6667, 0.6667, 0.3342], ["H", 0.8333, 0.0, 0.3342], ["H", 0.6667, 0.1667, 0.3342], ["H", 0.8333, 0.5, 0.3342], ["H", 0.0, 0.8333, 0.3342], ["H", 0.0, 0.3333, 0.3342], ["Si", 0.0041, 0.505, 0.9986], ["Si", 0.168, 0.8353, 0.0001], ["Si", 0.0006, 0.9995, 0.0013], ["Si", 0.1725, 0.3385, 0.0], ["Si", 0.3369, 0.6658, 0.9981], ["Si", 0.3314, 0.1682, 0.0011], ["Si", 0.505, 0.5039, 0.0043], ["Si", 0.6698, 0.8384, 0.9999], ["Si", 0.4986, 0.0048, 0.9981], ["Si", 0.6642, 0.3415, 0.9982], ["Si", 0.8392, 0.6723, 0.9992], ["Si", 0.8432, 0.1715, 0.9978], ["C", 0.1715, 0.669, 0.0131], ["C", 0.3344, 0.0027, 0.0137], ["C", 0.1665, 0.1694, 0.0144], ["C", 0.3367, 0.5029, 0.0144], ["C", 0.5008, 0.8375, 0.0121], ["C", 0.4998, 0.3337, 0.015], ["C", 0.6724, 0.6729, 0.0141], ["C", 0.8345, 0.0034, 0.014], ["C", 0.6705, 0.1727, 0.0102], ["C", 0.834, 0.5021, 0.0127], ["C", 0.0023, 0.8349, 0.0146], ["C", 0.0047, 0.3385, 0.013], ["Si", 0.1676, 0.6668, 0.0531], ["Si", 0.3335, 0.0001, 0.0536], ["Si", 0.1664, 0.1672, 0.054], ["Si", 0.3329, 0.5004, 0.0541], ["Si", 0.4997, 0.8342, 0.0529], ["Si", 0.5002, 0.3328, 0.0544], ["Si", 0.6688, 0.6687, 0.054], ["Si", 0.8332, 0.0007, 0.0536], ["Si", 0.6678, 0.1681, 0.0522], ["Si", 0.8334, 0.5001, 0.053], ["Si", 0.0001, 0.8331, 0.054], ["Si", 0.0006, 0.3342, 0.0531], ["C", 0.1667, 0.5, 0.0672], ["C", 0.3333, 0.8333, 0.0672], ["C", 0.1667, 1.0, 0.0672], ["C", 0.3333, 0.3333, 0.0672], ["C", 0.5, 0.6667, 0.0672], ["C", 0.5, 0.1667, 0.0672], ["C", 0.6667, 0.5, 0.0672], ["C", 0.8333, 0.8333, 0.0672], ["C", 0.6667, 1.0, 0.0672], ["C", 0.8333, 0.3333, 0.0672], ["C", 0.0, 0.6667, 0.0672], ["C", 0.0, 0.1667, 0.0672], ["Si", 0.1667, 0.5, 0.1077], ["Si", 0.3333, 0.8333, 0.1077], ["Si", 0.1667, 1.0, 0.1077], ["Si", 0.3333, 0.3333, 0.1077], ["Si", 0.5, 0.6667, 0.1077], ["Si", 0.5, 0.1667, 0.1077], ["Si", 0.6667, 0.5, 0.1077], ["Si", 0.8333, 0.8333, 0.1077], ["Si", 0.6667, 1.0, 0.1077], ["Si", 0.8333, 0.3333, 0.1077], ["Si", 0.0, 0.6667, 0.1077], ["Si", 0.0, 0.1667, 0.1077], ["C", 0.1667, 0.6667, 0.1211], ["C", 0.3333, 0.0, 0.1211], ["C", 0.1667, 0.1667, 0.1211], ["C", 0.3333, 0.5, 0.1211], ["C", 0.5, 0.8333, 0.1211], ["C", 0.5, 0.3333, 0.1211], ["C", 0.6667, 0.6667, 0.1211], ["C", 0.8333, 0.0, 0.1211], ["C", 0.6667, 0.1667, 0.1211], ["C", 0.8333, 0.5, 0.1211], ["C", 0.0, 0.8333, 0.1211], ["C", 0.0, 0.3333, 0.1211], ["Si", 0.1667, 0.6667, 0.1615], ["Si", 0.3333, 0.0, 0.1615], ["Si", 0.1667, 0.1667, 0.1615], ["Si", 0.3333, 0.5, 0.1615], ["Si", 0.5, 0.8333, 0.1615], ["Si", 0.5, 0.3333, 0.1615], ["Si", 0.6667, 0.6667, 0.1615], ["Si", 0.8333, 0.0, 0.1615], ["Si", 0.6667, 0.1667, 0.1615], ["Si", 0.8333, 0.5, 0.1615], ["Si", 0.0, 0.8333, 0.1615], ["Si", 0.0, 0.3333, 0.1615], ["C", 1.0, 0.5, 0.1748], ["C", 0.1667, 0.8333, 0.1748], ["C", 0.0, 0.0, 0.1748], ["C", 0.1667, 0.3333, 0.1748], ["C", 0.3333, 0.6667, 0.1748], ["C", 0.3333, 0.1667, 0.1748], ["C", 0.5, 0.5, 0.1748], ["C", 0.6667, 0.8333, 0.1748], ["C", 0.5, 1.0, 0.1748], ["C", 0.6667, 0.3333, 0.1748], ["C", 0.8333, 0.6667, 0.1748], ["C", 0.8333, 0.1667, 0.1748], ["Si", 1.0, 0.5, 0.2153], ["Si", 0.1667, 0.8333, 0.2153], ["Si", 0.0, 0.0, 0.2153], ["Si", 0.1667, 0.3333, 0.2153], ["Si", 0.3333, 0.6667, 0.2153], ["Si", 0.3333, 0.1667, 0.2153], ["Si", 0.5, 0.5, 0.2153], ["Si", 0.6667, 0.8333, 0.2153], ["Si", 0.5, 1.0, 0.2153], ["Si", 0.6667, 0.3333, 0.2153], ["Si", 0.8333, 0.6667, 0.2153], ["Si", 0.8333, 0.1667, 0.2153], ["C", 0.1667, 0.6667, 0.2288], ["C", 0.3333, 0.0, 0.2288], ["C", 0.1667, 0.1667, 0.2288], ["C", 0.3333, 0.5, 0.2288], ["C", 0.5, 0.8333, 0.2288], ["C", 0.5, 0.3333, 0.2288], ["C", 0.6667, 0.6667, 0.2288], ["C", 0.8333, 0.0, 0.2288], ["C", 0.6667, 0.1667, 0.2288], ["C", 0.8333, 0.5, 0.2288], ["C", 0.0, 0.8333, 0.2288], ["C", 0.0, 0.3333, 0.2288], ["H", 0.1667, 0.6667, 0.2517], ["H", 0.3333, 0.0, 0.2517], ["H", 0.1667, 0.1667, 0.2517], ["H", 0.3333, 0.5, 0.2517], ["H", 0.5, 0.8333, 0.2517], ["H", 0.5, 0.3333, 0.2517], ["H", 0.6667, 0.6667, 0.2517], ["H", 0.8333, 0.0, 0.2517], ["H", 0.6667, 0.1667, 0.2517], ["H", 0.8333, 0.5, 0.2517], ["H", 0.0, 0.8333, 0.2517], ["H", 0.0, 0.3333, 0.2517], ["B", 0.2788, 0.0122, 0.6974], ["O", 0.3649, 0.9877, 0.6851], ["B", 0.5939, 0.0512, 0.8889], ["O", 0.0391, 0.6583, 0.8193], ["O", 0.9534, 0.171, 0.9039], ["B", 0.9936, 0.0882, 0.7654], ["O", 0.1346, 0.1246, 0.7553], ["B", 0.7735, 0.6597, 0.8329], ["O", 0.7596, 0.6838, 0.668], ["O", 0.5528, 0.0131, 0.9166], ["O", 0.1557, 0.791, 0.9095], ["Sn", 0.162, 0.3619, 0.6635], ["O", 0.942, 0.4957, 0.7665], ["O", 0.0018, 0.9958, 0.9671], ["O", 0.4364, 0.5674, 0.8687], ["B", 0.1426, 0.1459, 0.8456], ["O", 0.6617, 0.6716, 0.8446], ["O", 0.3601, 0.5318, 0.6612], ["O", 0.4862, 0.5226, 0.6206], ["O", 0.7256, 0.0569, 0.8821], ["O", 0.8736, 0.2948, 0.8259], ["O", 0.7659, 0.6674, 0.719], ["B", 0.5113, 0.196, 0.7975], ["O", 0.7478, 0.5261, 0.8251], ["B", 0.67, 0.8343, 0.9364], ["O", 0.789, 0.9521, 0.9231], ["O", 0.2992, 0.828, 0.768], ["O", 0.5227, 0.9884, 0.62], ["B", 0.2276, 0.4851, 0.721], ["O", 0.4835, 0.836, 0.7201], ["B", 0.708, 0.6878, 0.694], ["Sn", 0.9777, 0.2807, 0.8641], ["B", 0.9329, 0.4998, 0.8911], ["O", 0.8486, 0.677, 0.9647], ["O", 0.1637, 0.8307, 0.623], ["O", 0.6009, 0.7225, 0.6975], ["B", 0.5582, 0.4186, 0.9513], ["O", 0.5183, 0.5037, 0.9694], ["O", 0.1594, 0.3435, 0.6197], ["B", 0.2978, 0.1338, 0.9385], ["O", 0.1696, 0.3591, 0.7069], ["O", 0.5003, 0.413, 0.9257], ["O", 0.6729, 0.2521, 0.8016], ["O", 0.6497, 0.8715, 0.786], ["B", 0.7309, 0.2375, 0.6343], ["Sn", 0.2148, 0.3553, 0.7798], ["O", 0.4937, 0.0355, 0.7441], ["O", 0.1574, 0.1724, 0.6617], ["O", 0.8147, 0.1883, 0.6206], ["O", 0.6709, 0.8381, 0.9656], ["O", 0.8721, 0.1748, 0.9638], ["O", 0.1901, 0.0313, 0.7142], ["O", 0.9946, 0.5044, 0.6208], ["O", 0.0387, 0.4534, 0.6678], ["O", 0.3717, 0.5856, 0.7205], ["B", 0.2915, 0.4886, 0.8768], ["O", 0.4671, 0.4423, 0.8296], ["O", 0.8764, 0.544, 0.9119], ["O", 0.9134, 0.5815, 0.6617], ["O", 0.8825, 0.9484, 0.763], ["B", 0.8135, 0.0517, 0.903], ["O", 0.3314, 0.1757, 0.9669], ["O", 0.0086, 0.128, 0.8475], ["B", 0.0816, 0.5199, 0.7648], ["O", 0.185, 0.4252, 0.8568], ["B", 0.6546, 0.084, 0.6764], ["B", 0.4693, 0.0378, 0.9356], ["Sn", 0.0363, 0.1626, 0.943], ["O", 0.1863, 0.3426, 0.9649], ["O", 0.1757, 0.9027, 0.8208], ["B", 0.5368, 0.9809, 0.7213], ["O", 0.0094, 0.5175, 0.9643], ["Sn", 0.866, 0.463, 0.8053], ["O", 0.0607, 0.5923, 0.8767], ["O", 0.4468, 0.2078, 0.8274], ["O", 0.8265, 0.6614, 0.6219], ["O", 0.3459, 0.6465, 0.964], ["O", 0.4588, 0.8185, 0.8199], ["O", 0.7042, 0.2132, 0.6626], ["O", 0.4871, 0.0125, 0.9637], ["O", 0.16, 0.5431, 0.7908], ["O", 0.2374, 0.2336, 0.8234], ["O", 0.9116, 0.7846, 0.8311], ["B", 0.4852, 0.3362, 0.7528], ["O", 0.6542, 0.8556, 0.6208], ["B", 0.4855, 0.715, 0.7113], ["Sn", 0.3313, 0.0224, 0.8548], ["O", 0.8662, 0.358, 0.8829], ["B", 0.4087, 0.9682, 0.7669], ["B", 0.3869, 0.2986, 0.8267], ["O", 0.1981, 0.0911, 0.8653], ["B", 0.7459, 0.8452, 0.7714], ["O", 0.6971, 0.7006, 0.7662], ["B", 0.2319, 0.1379, 0.7345], ["B", 0.0368, 0.7865, 0.8243], ["B", 0.4012, 0.5703, 0.6341], ["B", 0.6849, 0.6146, 0.743], ["O", 0.1354, 0.5005, 0.7406], ["O", 0.3804, 0.0843, 0.9252], ["O", 0.4935, 0.2912, 0.7797], ["O", 0.9944, 0.1995, 0.7792], ["B", 0.7377, 0.1843, 0.816], ["O", 0.2566, 0.4767, 0.9053], ["O", 0.0307, 0.0295, 0.6213], ["Sn", 0.4058, 0.542, 0.9354], ["O", 0.6451, 0.0855, 0.7055], ["O", 0.4375, 0.0456, 0.7923], ["O", 0.6817, 0.044, 0.8207], ["Sn", 0.2576, 0.7526, 0.8074], ["B", 0.1577, 0.7332, 0.8841], ["B", 0.8369, 0.6412, 0.6507], ["O", 0.3709, 0.2498, 0.7351], ["O", 0.5699, 0.7261, 0.921], ["B", 0.5992, 0.9331, 0.6341], ["O", 0.6242, 0.9591, 0.6625], ["O", 0.1643, 0.8357, 0.9659], ["B", 0.52, 0.5603, 0.8476], ["O", 0.6353, 0.3598, 0.9636], ["O", 0.5857, 0.4697, 0.7441], ["O", 0.6784, 0.3163, 0.6206], ["O", 0.1961, 0.1474, 0.9242], ["O", 0.356, 0.6563, 0.6198], ["B", 0.5927, 0.9091, 0.8082], ["Sn", 0.0112, 0.6796, 0.9413], ["B", 0.1612, 0.1229, 0.6351], ["O", 0.2608, 0.812, 0.863], ["O", 0.5285, 0.0887, 0.8687], ["O", 0.2944, 0.1628, 0.6219], ["B", 0.9867, 0.5168, 0.6501]]}, "structure_after_r2scan": {"lattice_angstrom": [[9.228, 5.328, 0.0], [-9.228, 5.328, 0.0], [0.0, 0.0, 46.778]], "sites_fractional": [["Si", 0.9992, 0.5021, 0.5866], ["Si", 0.1665, 0.8343, 0.5882], ["Si", 0.0047, 0.0038, 0.5867], ["Si", 0.1631, 0.3348, 0.5859], ["Si", 0.3355, 0.6649, 0.5854], ["Si", 0.3261, 0.1653, 0.5873], ["Si", 0.4969, 0.5036, 0.5864], ["Si", 0.6639, 0.8359, 0.586], ["Si", 0.4992, 0.9958, 0.5848], ["Si", 0.6666, 0.3296, 0.5863], ["Si", 0.8321, 0.6657, 0.5875], ["Si", 0.8299, 0.1706, 0.5863], ["C", 0.1672, 0.6638, 0.5728], ["C", 0.3326, 0.0005, 0.5734], ["C", 0.165, 0.1683, 0.5715], ["C", 0.3299, 0.4971, 0.5711], ["C", 0.4975, 0.8306, 0.5709], ["C", 0.4982, 0.3332, 0.5748], ["C", 0.6662, 0.6685, 0.5733], ["C", 0.8341, 0.0023, 0.574], ["C", 0.663, 0.164, 0.5713], ["C", 0.8307, 0.499, 0.5729], ["C", 0.9969, 0.8321, 0.5732], ["C", 0.9961, 0.3337, 0.5723], ["Si", 0.1671, 0.6674, 0.5324], ["Si", 0.3333, 0.0004, 0.5327], ["Si", 0.1668, 0.1675, 0.532], ["Si", 0.3329, 0.4998, 0.5318], ["Si", 0.4996, 0.8327, 0.5316], ["Si", 0.4997, 0.3333, 0.5331], ["Si", 0.6671, 0.6674, 0.5327], ["Si", 0.8342, 0.001, 0.5328], ["Si", 0.6665, 0.1665, 0.5318], ["Si", 0.8331, 0.5, 0.5325], ["Si", 0.9999, 0.8333, 0.5327], ["Si", 0.9995, 0.3336, 0.5323], ["C", 0.1667, 0.5, 0.5187], ["C", 0.3333, 0.8333, 0.5187], ["C", 0.1667, 1.0, 0.5187], ["C", 0.3333, 0.3333, 0.5187], ["C", 0.5, 0.6667, 0.5187], ["C", 0.5, 0.1667, 0.5187], ["C", 0.6667, 0.5, 0.5187], ["C", 0.8333, 0.8333, 0.5187], ["C", 0.6667, 1.0, 0.5187], ["C", 0.8333, 0.3333, 0.5187], ["C", 0.0, 0.6667, 0.5187], ["C", 0.0, 0.1667, 0.5187], ["Si", 0.1667, 0.5, 0.4782], ["Si", 0.3333, 0.8333, 0.4782], ["Si", 0.1667, 1.0, 0.4782], ["Si", 0.3333, 0.3333, 0.4782], ["Si", 0.5, 0.6667, 0.4782], ["Si", 0.5, 0.1667, 0.4782], ["Si", 0.6667, 0.5, 0.4782], ["Si", 0.8333, 0.8333, 0.4782], ["Si", 0.6667, 1.0, 0.4782], ["Si", 0.8333, 0.3333, 0.4782], ["Si", 0.0, 0.6667, 0.4782], ["Si", 0.0, 0.1667, 0.4782], ["C", 0.1667, 0.6667, 0.4647], ["C", 0.3333, 0.0, 0.4647], ["C", 0.1667, 0.1667, 0.4647], ["C", 0.3333, 0.5, 0.4647], ["C", 0.5, 0.8333, 0.4647], ["C", 0.5, 0.3333, 0.4647], ["C", 0.6667, 0.6667, 0.4647], ["C", 0.8333, 0.0, 0.4647], ["C", 0.6667, 0.1667, 0.4647], ["C", 0.8333, 0.5, 0.4647], ["C", 0.0, 0.8333, 0.4647], ["C", 0.0, 0.3333, 0.4647], ["Si", 0.1667, 0.6667, 0.4243], ["Si", 0.3333, 0.0, 0.4243], ["Si", 0.1667, 0.1667, 0.4243], ["Si", 0.3333, 0.5, 0.4243], ["Si", 0.5, 0.8333, 0.4243], ["Si", 0.5, 0.3333, 0.4243], ["Si", 0.6667, 0.6667, 0.4243], ["Si", 0.8333, 0.0, 0.4243], ["Si", 0.6667, 0.1667, 0.4243], ["Si", 0.8333, 0.5, 0.4243], ["Si", 0.0, 0.8333, 0.4243], ["Si", 0.0, 0.3333, 0.4243], ["C", 1.0, 0.5, 0.411], ["C", 0.1667, 0.8333, 0.411], ["C", 0.0, 0.0, 0.411], ["C", 0.1667, 0.3333, 0.411], ["C", 0.3333, 0.6667, 0.411], ["C", 0.3333, 0.1667, 0.411], ["C", 0.5, 0.5, 0.411], ["C", 0.6667, 0.8333, 0.411], ["C", 0.5, 1.0, 0.411], ["C", 0.6667, 0.3333, 0.411], ["C", 0.8333, 0.6667, 0.411], ["C", 0.8333, 0.1667, 0.411], ["Si", 1.0, 0.5, 0.3705], ["Si", 0.1667, 0.8333, 0.3705], ["Si", 0.0, 0.0, 0.3705], ["Si", 0.1667, 0.3333, 0.3705], ["Si", 0.3333, 0.6667, 0.3705], ["Si", 0.3333, 0.1667, 0.3705], ["Si", 0.5, 0.5, 0.3705], ["Si", 0.6667, 0.8333, 0.3705], ["Si", 0.5, 1.0, 0.3705], ["Si", 0.6667, 0.3333, 0.3705], ["Si", 0.8333, 0.6667, 0.3705], ["Si", 0.8333, 0.1667, 0.3705], ["C", 0.1667, 0.6667, 0.3571], ["C", 0.3333, 0.0, 0.3571], ["C", 0.1667, 0.1667, 0.3571], ["C", 0.3333, 0.5, 0.3571], ["C", 0.5, 0.8333, 0.3571], ["C", 0.5, 0.3333, 0.3571], ["C", 0.6667, 0.6667, 0.3571], ["C", 0.8333, 0.0, 0.3571], ["C", 0.6667, 0.1667, 0.3571], ["C", 0.8333, 0.5, 0.3571], ["C", 0.0, 0.8333, 0.3571], ["C", 0.0, 0.3333, 0.3571], ["H", 0.1667, 0.6667, 0.3342], ["H", 0.3333, 0.0, 0.3342], ["H", 0.1667, 0.1667, 0.3342], ["H", 0.3333, 0.5, 0.3342], ["H", 0.5, 0.8333, 0.3342], ["H", 0.5, 0.3333, 0.3342], ["H", 0.6667, 0.6667, 0.3342], ["H", 0.8333, 0.0, 0.3342], ["H", 0.6667, 0.1667, 0.3342], ["H", 0.8333, 0.5, 0.3342], ["H", 0.0, 0.8333, 0.3342], ["H", 0.0, 0.3333, 0.3342], ["Si", 0.0033, 0.501, 0.9987], ["Si", 0.1674, 0.8318, 0.9993], ["Si", 0.0003, 0.996, 0.0013], ["Si", 0.1738, 0.3372, 0.0002], ["Si", 0.3361, 0.6638, 0.9981], ["Si", 0.3317, 0.1645, 0.0008], ["Si", 0.5052, 0.5009, 0.0042], ["Si", 0.6678, 0.8335, 0.9999], ["Si", 0.4984, 0.0013, 0.9985], ["Si", 0.6639, 0.338, 0.9981], ["Si", 0.8388, 0.6691, 0.9987], ["Si", 0.8433, 0.168, 0.9976], ["C", 0.17, 0.6659, 0.0128], ["C", 0.333, 0.9987, 0.0134], ["C", 0.1665, 0.1668, 0.0139], ["C", 0.3372, 0.5011, 0.0142], ["C", 0.4999, 0.8344, 0.0121], ["C", 0.4989, 0.3302, 0.0147], ["C", 0.6721, 0.6694, 0.0139], ["C", 0.8332, 0.999, 0.0136], ["C", 0.6703, 0.1695, 0.0099], ["C", 0.8335, 0.4989, 0.0124], ["C", 0.002, 0.8314, 0.0141], ["C", 0.0045, 0.3352, 0.0127], ["Si", 0.1678, 0.6669, 0.0531], ["Si", 0.333, 0.9994, 0.0535], ["Si", 0.1668, 0.167, 0.0539], ["Si", 0.3333, 0.5004, 0.0541], ["Si", 0.4996, 0.8338, 0.053], ["Si", 0.5001, 0.3323, 0.0543], ["Si", 0.6691, 0.6683, 0.054], ["Si", 0.8332, 0.0002, 0.0535], ["Si", 0.6681, 0.1678, 0.0523], ["Si", 0.8335, 0.4999, 0.053], ["Si", 0.0004, 0.8328, 0.0538], ["Si", 0.0009, 0.3339, 0.0532], ["C", 0.1667, 0.5, 0.0672], ["C", 0.3333, 0.8333, 0.0672], ["C", 0.1667, 1.0, 0.0672], ["C", 0.3333, 0.3333, 0.0672], ["C", 0.5, 0.6667, 0.0672], ["C", 0.5, 0.1667, 0.0672], ["C", 0.6667, 0.5, 0.0672], ["C", 0.8333, 0.8333, 0.0672], ["C", 0.6667, 1.0, 0.0672], ["C", 0.8333, 0.3333, 0.0672], ["C", 0.0, 0.6667, 0.0672], ["C", 0.0, 0.1667, 0.0672], ["Si", 0.1667, 0.5, 0.1077], ["Si", 0.3333, 0.8333, 0.1077], ["Si", 0.1667, 1.0, 0.1077], ["Si", 0.3333, 0.3333, 0.1077], ["Si", 0.5, 0.6667, 0.1077], ["Si", 0.5, 0.1667, 0.1077], ["Si", 0.6667, 0.5, 0.1077], ["Si", 0.8333, 0.8333, 0.1077], ["Si", 0.6667, 1.0, 0.1077], ["Si", 0.8333, 0.3333, 0.1077], ["Si", 0.0, 0.6667, 0.1077], ["Si", 0.0, 0.1667, 0.1077], ["C", 0.1667, 0.6667, 0.1211], ["C", 0.3333, 0.0, 0.1211], ["C", 0.1667, 0.1667, 0.1211], ["C", 0.3333, 0.5, 0.1211], ["C", 0.5, 0.8333, 0.1211], ["C", 0.5, 0.3333, 0.1211], ["C", 0.6667, 0.6667, 0.1211], ["C", 0.8333, 0.0, 0.1211], ["C", 0.6667, 0.1667, 0.1211], ["C", 0.8333, 0.5, 0.1211], ["C", 0.0, 0.8333, 0.1211], ["C", 0.0, 0.3333, 0.1211], ["Si", 0.1667, 0.6667, 0.1615], ["Si", 0.3333, 0.0, 0.1615], ["Si", 0.1667, 0.1667, 0.1615], ["Si", 0.3333, 0.5, 0.1615], ["Si", 0.5, 0.8333, 0.1615], ["Si", 0.5, 0.3333, 0.1615], ["Si", 0.6667, 0.6667, 0.1615], ["Si", 0.8333, 0.0, 0.1615], ["Si", 0.6667, 0.1667, 0.1615], ["Si", 0.8333, 0.5, 0.1615], ["Si", 0.0, 0.8333, 0.1615], ["Si", 0.0, 0.3333, 0.1615], ["C", 1.0, 0.5, 0.1748], ["C", 0.1667, 0.8333, 0.1748], ["C", 0.0, 0.0, 0.1748], ["C", 0.1667, 0.3333, 0.1748], ["C", 0.3333, 0.6667, 0.1748], ["C", 0.3333, 0.1667, 0.1748], ["C", 0.5, 0.5, 0.1748], ["C", 0.6667, 0.8333, 0.1748], ["C", 0.5, 1.0, 0.1748], ["C", 0.6667, 0.3333, 0.1748], ["C", 0.8333, 0.6667, 0.1748], ["C", 0.8333, 0.1667, 0.1748], ["Si", 1.0, 0.5, 0.2153], ["Si", 0.1667, 0.8333, 0.2153], ["Si", 0.0, 0.0, 0.2153], ["Si", 0.1667, 0.3333, 0.2153], ["Si", 0.3333, 0.6667, 0.2153], ["Si", 0.3333, 0.1667, 0.2153], ["Si", 0.5, 0.5, 0.2153], ["Si", 0.6667, 0.8333, 0.2153], ["Si", 0.5, 1.0, 0.2153], ["Si", 0.6667, 0.3333, 0.2153], ["Si", 0.8333, 0.6667, 0.2153], ["Si", 0.8333, 0.1667, 0.2153], ["C", 0.1667, 0.6667, 0.2288], ["C", 0.3333, 0.0, 0.2288], ["C", 0.1667, 0.1667, 0.2288], ["C", 0.3333, 0.5, 0.2288], ["C", 0.5, 0.8333, 0.2288], ["C", 0.5, 0.3333, 0.2288], ["C", 0.6667, 0.6667, 0.2288], ["C", 0.8333, 0.0, 0.2288], ["C", 0.6667, 0.1667, 0.2288], ["C", 0.8333, 0.5, 0.2288], ["C", 0.0, 0.8333, 0.2288], ["C", 0.0, 0.3333, 0.2288], ["H", 0.1667, 0.6667, 0.2517], ["H", 0.3333, 0.0, 0.2517], ["H", 0.1667, 0.1667, 0.2517], ["H", 0.3333, 0.5, 0.2517], ["H", 0.5, 0.8333, 0.2517], ["H", 0.5, 0.3333, 0.2517], ["H", 0.6667, 0.6667, 0.2517], ["H", 0.8333, 0.0, 0.2517], ["H", 0.6667, 0.1667, 0.2517], ["H", 0.8333, 0.5, 0.2517], ["H", 0.0, 0.8333, 0.2517], ["H", 0.0, 0.3333, 0.2517], ["B", 0.2571, 0.0245, 0.6957], ["O", 0.3188, 0.9889, 0.6785], ["B", 0.5846, 0.0121, 0.89], ["O", 0.0217, 0.6232, 0.8182], ["O", 0.9428, 0.1496, 0.9065], ["B", 0.0116, 0.0763, 0.7727], ["O", 0.1528, 0.1204, 0.7619], ["B", 0.7591, 0.6246, 0.8313], ["O", 0.7462, 0.6673, 0.6679], ["O", 0.5463, 0.9893, 0.918], ["O", 0.1513, 0.7573, 0.9062], ["Sn", 0.1564, 0.3542, 0.6639], ["O", 0.9445, 0.4384, 0.7683], ["O", 0.0022, 0.9891, 0.9669], ["O", 0.4194, 0.5447, 0.8669], ["B", 0.1264, 0.1002, 0.8535], ["O", 0.649, 0.6344, 0.8444], ["O", 0.3532, 0.5249, 0.6613], ["O", 0.4823, 0.5192, 0.6206], ["O", 0.7193, 0.0256, 0.8834], ["O", 0.8569, 0.2556, 0.8286], ["O", 0.7084, 0.5814, 0.7159], ["B", 0.4917, 0.1422, 0.8009], ["O", 0.7312, 0.4971, 0.8192], ["B", 0.6603, 0.8091, 0.9368], ["O", 0.7842, 0.9189, 0.9231], ["O", 0.2719, 0.7747, 0.7731], ["O", 0.5166, 0.9819, 0.6193], ["B", 0.232, 0.4556, 0.7243], ["O", 0.4461, 0.7966, 0.7181], ["B", 0.6857, 0.6538, 0.6941], ["Sn", 0.9628, 0.2523, 0.8669], ["B", 0.9103, 0.4654, 0.8927], ["O", 0.8478, 0.6712, 0.9639], ["O", 0.1595, 0.8152, 0.6215], ["O", 0.6039, 0.7183, 0.6995], ["B", 0.5531, 0.4087, 0.9512], ["O", 0.5159, 0.497, 0.9691], ["O", 0.1565, 0.3364, 0.6199], ["B", 0.2986, 0.1254, 0.9382], ["O", 0.1517, 0.3461, 0.7069], ["O", 0.4893, 0.3975, 0.9259], ["O", 0.6566, 0.2085, 0.8039], ["O", 0.6543, 0.8349, 0.786], ["B", 0.7191, 0.2225, 0.6349], ["Sn", 0.2289, 0.3395, 0.7935], ["O", 0.4442, 0.9823, 0.7451], ["O", 0.1569, 0.167, 0.6616], ["O", 0.8091, 0.1808, 0.6212], ["O", 0.6596, 0.8234, 0.9656], ["O", 0.875, 0.1698, 0.9635], ["O", 0.1883, 0.0459, 0.7168], ["O", 0.9978, 0.5039, 0.6206], ["O", 0.0224, 0.433, 0.667], ["O", 0.377, 0.5516, 0.7208], ["B", 0.2779, 0.4644, 0.8768], ["O", 0.4786, 0.3848, 0.8427], ["O", 0.8673, 0.5248, 0.913], ["O", 0.8985, 0.5632, 0.661], ["O", 0.9013, 0.9383, 0.7675], ["B", 0.8075, 0.0234, 0.9047], ["O", 0.3326, 0.1679, 0.9663], ["O", 0.9973, 0.0934, 0.8541], ["B", 0.0856, 0.471, 0.771], ["O", 0.1678, 0.3992, 0.8572], ["B", 0.6197, 0.0571, 0.6765], ["B", 0.4643, 0.0216, 0.936], ["Sn", 0.0407, 0.158, 0.9442], ["O", 0.1919, 0.3425, 0.9644], ["O", 0.1622, 0.8651, 0.8243], ["B", 0.4932, 0.9398, 0.7214], ["O", 0.0069, 0.5064, 0.9641], ["Sn", 0.853, 0.4227, 0.8056], ["O", 0.0341, 0.5482, 0.8757], ["O", 0.4263, 0.1479, 0.8312], ["O", 0.8229, 0.6573, 0.6219], ["O", 0.3395, 0.6423, 0.9637], ["O", 0.4573, 0.7662, 0.8183], ["O", 0.6813, 0.1883, 0.6628], ["O", 0.483, 0.0052, 0.9641], ["O", 0.1462, 0.4969, 0.7992], ["O", 0.2352, 0.2004, 0.8347], ["O", 0.8965, 0.7495, 0.8309], ["B", 0.4869, 0.3083, 0.7588], ["O", 0.6486, 0.85, 0.6205], ["B", 0.4759, 0.6887, 0.7118], ["Sn", 0.308, 0.9681, 0.8599], ["O", 0.8413, 0.3221, 0.8856], ["B", 0.3794, 0.9147, 0.77], ["B", 0.3825, 0.2488, 0.8363], ["O", 0.163, 0.0195, 0.8708], ["B", 0.7621, 0.8264, 0.7717], ["O", 0.7259, 0.6924, 0.7614], ["B", 0.2408, 0.1424, 0.739], ["B", 0.022, 0.7506, 0.8249], ["B", 0.3967, 0.5653, 0.6342], ["B", 0.6791, 0.573, 0.7442], ["O", 0.1713, 0.4606, 0.7511], ["O", 0.3757, 0.0682, 0.9245], ["O", 0.4604, 0.2251, 0.7827], ["O", 0.0104, 0.1793, 0.789], ["B", 0.7238, 0.1417, 0.8181], ["O", 0.2461, 0.4565, 0.9052], ["O", 0.0315, 0.0216, 0.6212], ["Sn", 0.3898, 0.5237, 0.9372], ["O", 0.5897, 0.0523, 0.705], ["O", 0.4279, 0.9923, 0.7955], ["O", 0.6751, 0.0017, 0.8211], ["Sn", 0.2502, 0.7105, 0.8136], ["B", 0.1429, 0.6831, 0.8824], ["B", 0.8248, 0.6275, 0.6505], ["O", 0.3796, 0.259, 0.7383], ["O", 0.558, 0.7015, 0.9212], ["B", 0.5846, 0.9188, 0.6338], ["O", 0.5943, 0.9338, 0.6626], ["O", 0.162, 0.8266, 0.9645], ["B", 0.5131, 0.522, 0.8515], ["O", 0.6338, 0.354, 0.9633], ["O", 0.6108, 0.4391, 0.7575], ["O", 0.6748, 0.3083, 0.621], ["O", 0.1976, 0.1419, 0.9239], ["O", 0.3527, 0.652, 0.6198], ["B", 0.5906, 0.8659, 0.8082], ["Sn", 0.007, 0.665, 0.9415], ["B", 0.1612, 0.1164, 0.6351], ["O", 0.2513, 0.7519, 0.8608], ["O", 0.5085, 0.0245, 0.8683], ["O", 0.2929, 0.1551, 0.6216], ["B", 0.9766, 0.5031, 0.6496]]}, "definitions": "The barrier for holes is the channel's valence edge less the insulator's, and that for electrons is the insulator's conduction edge less the channel's. By our own rule, the glass's valence edge passes over one filled level for every 20 anions, which in oxides usually puts it 0.2 to 0.7 eV under the highest, and with nitrogen can put it further. Its conduction edge passes over up to as many empty levels that are spread over fewer than ten atoms.", "notes_on_the_results": {"why_null": "Most of this design's stacks have no gap, so charge can cross their interfaces and pin the line-up. The mean barriers are left null, as are those of each stack with no gap."}, "run_times": ["r²SCAN and HSE06 on the channel's crystal (8 atoms): 8 s on 16 vCPUs (Intel Xeon).", "melt, quench and vibrations of the glass with PET-MAD, 6 runs (130 atoms): 2,606 to 3,241 s each on 4 vCPUs (AMD EPYC).", "r²SCAN relaxation of the glass in the DFT code, 6 runs (130 atoms): 393 to 1,575 s each on 16 vCPUs (Intel Xeon).", "levels of the glass in the DFT code, once with HSE06 and twice with dielectric-dependent PBE0, 6 runs (130 atoms): 357 to 1,425 s each on 16 vCPUs (Intel Xeon).", "melt and quench of the insulator on the channel with PET-MAD, 10 runs (297 atoms): 639 to 1,884 s each on 16 vCPUs (AMD EPYC, Intel Xeon).", "r²SCAN relaxation of the stack in the DFT code, 10 runs (393 atoms): 293 to 904 s each on 16 vCPUs (Intel Xeon)."]}